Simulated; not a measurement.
{"formula": "YAlGe", "space_group": "I4/mmm", "property": "relaxed structure and formation energy", "method": {"name": "r²SCAN", "program": "dft", "known_error": "On alloys and other crystals with few anions or none in our tests, it missed measured formation enthalpies by 0.05 eV per atom and volumes by 1.5% on average. Its competing phases and elements may have used any of our builds. Put on one zero, their energies agreed within 0.13 meV per atom in nine of ten, but about one magnetic run in fifty ended in another state."}, "notes": ["A learned potential took the relaxation's first steps, and DFT finished it. No distortion of lower symmetry was looked for, except any that an order of spins or orbitals brings, so the crystal may be unstable against one.", "The hull is built from a list of measured and predicted phases of these elements, in the same method. Most of those were relaxed by a learned potential and then loosely by DFT, which in a few left the potential's cell as it was.", "In our tests the cohesive energies of 22 transition metals missed by 0.4 eV per atom on average, and a compound carries its elements' errors in proportion.", "The states at the Fermi level are averaged over about 0.1 eV.", "The formation energy is relative to hcp Y (ferromagnetic in r²SCAN, unlike the real metal; the moments lower that metal by about 40 meV per Y atom), fcc Al and diamond Ge."], "values": {"formation_energy_eV_per_atom": -0.695, "energy_above_hull_meV_per_atom": 29, "cohesive_energy_eV_per_atom": 4.56, "band_gap_eV": 0.0, "states_at_fermi_level_per_eV_per_atom": 0.41, "unenhanced_sommerfeld_coefficient_mJ_per_K2_per_mol_of_atoms": 0.98, "density_g_per_cm3": 5.15, "volume_Å3_per_atom": 20.28, "magnetic_order": "none", "dimensions_of_bonding": 3, "is_polar": false, "nearest_neighbours_Å": {"Al–Ge": 2.81, "Y–Ge": 2.94}, "neighbours": {"Y": "5 Ge (4 at 2.94 and 1 at 2.95 Å) and 4 Al at 3.10 Å", "Al": "4 Ge at 2.81 Å, 4 Al at 2.91 Å and 4 Y at 3.10 Å", "Ge": "4 Al at 2.81 Å and 5 Y (4 at 2.94 and 1 at 2.95 Å)"}, "shortest_distances_of_other_pairs_Å": {"Ge–Ge": 3.83, "Y–Y": 3.87}, "lowest_mixture_of_other_formulas": [{"formula": "Y3Al2Ge4", "space_group": "C2/m", "share_of_atoms": 0.5, "formation_energy_eV_per_atom": -0.73, "structure_is_from": "Alexandria"}, {"formula": "Y2AlGe2", "space_group": "Immm", "share_of_atoms": 0.278, "formation_energy_eV_per_atom": -0.819, "structure_is_by_analogy": true}, {"formula": "YAl3", "space_group": "P6_3/mmc", "share_of_atoms": 0.222, "formation_energy_eV_per_atom": -0.468, "structure_is_from": "the Materials Project"}], "energy_above_that_mixture_meV_per_atom": 2}, "measured": ["Measured on YAlGe (Cmcm): volume 20.31 Å³/atom (diffraction)."], "structure": {"cell": {"a": 4.114, "c": 14.374}, "sites": [["Y", "4e", 0, 0, 0.1614], ["Al", "4c", 0, 0.5, 0], ["Ge", "4e", 0, 0, 0.3669]], "relaxed_in": "r²SCAN", "before_relaxation": {"source": "a calculated one from the Alexandria database", "space_group": "I4/mmm", "cell": {"a": 4.136, "c": 14.434}, "sites": [["Y", "4e", 0, 0, 0.1615], ["Al", "4c", 0, 0.5, 0], ["Ge", "4e", 0, 0, 0.3664]]}}, "notes_on_the_results": {"notes": ["The crystal lies 29 meV per atom above another structure of this formula, a measured one (COD 9007848) in space group Cmcm. That structure has a formation energy of −0.724 eV per atom and 20.3 Å³ per atom, and is listed with 6 atoms in its primitive cell. On its own mesh of k-points, that structure's gap is zero in r²SCAN.", "No lower state came from starting with parallel or opposed spins."]}, "run_times": {"relaxation_and_ground_state": ["The learned potential PET-MAD, first guess at the structure, which DFT may not use (6 atoms): 15 s on 4 vCPUs (AMD EPYC).", "r²SCAN single point, 11 runs: from 5 s (6 atoms, 72 k-points, spin-polarised) to 25 s (6 atoms, 288 k-points, spin-polarised, light settings) on 4 vCPUs, summing to 2.6 min.", "r²SCAN relaxation (6 atoms, 400 k-points, 6 steps): 11 s on 4 vCPUs (AMD EPYC).", "r²SCAN single point with band energies (6 atoms, 400 k-points, bands at 172 k-points): 29 s on 4 vCPUs (Intel Xeon).", "Together these used 14 vCPU-minutes."]}}